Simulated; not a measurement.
{"material": "amorphous Zn₅₀Sn₃₈Ga₁₂ oxide", "nominal_atomic_percent": {"Ga": 4.92, "O": 59.02, "Sn": 15.57, "Zn": 20.49}, "how_its_cells_were_made": "The learned potential PET-MAD-S 1.6 cooled 6 melts of about 100 atoms (starting temperature 3000 to 3500 K) at 67 to 78 K/ps, with its pressure corrected to DFT's, to 45% of their starting temperature, and then to 300 K in a few ps. VASP, in r²SCAN+rVV10 without spin, then relaxed each glass's atoms and volume at 0 K. Springs kept the hot anions from pairing. So fast a quench leaves more disorder than a real glass has, and the composition may really crystallise or unmix.", "cell": "Number 1 of 6. One cell's values scatter about the glass's.", "atoms_in_the_cell": {"Ga": 4, "O": 59, "Sn": 16, "Zn": 21}, "structure": {"method": "A learned potential's quench, last relaxed in r²SCAN+rVV10 by our DFT code.", "cubic_cell_side_angstrom": 10.702, "positions_angstrom": {"Ga": [[2.89, 9.78, 9.55], [3.11, 4.72, 8.35], [0.63, 5.03, 9.7], [2.45, 0.66, 5.18]], "O": [[2.52, 4.06, 6.72], [1.77, 4.89, 3.51], [10.52, 3.94, 8.45], [5.95, 7.68, 6.88], [9.59, 5.52, 3.19], [0.26, 1.59, 10.38], [5.24, 10.61, 3.03], [3.56, 8.56, 2.31], [2.93, 6.6, 5.61], [3.47, 1.14, 6.72], [7.62, 4.35, 4.59], [1.83, 6.19, 8.74], [5.96, 0.55, 0.06], [9.44, 9.86, 5.09], [5.72, 7.07, 4.25], [3.7, 9.73, 5.16], [6.9, 9.0, 9.03], [4.44, 5.84, 0.65], [6.49, 8.52, 1.52], [6.17, 0.8, 8.04], [6.59, 9.93, 5.45], [0.15, 6.37, 6.34], [5.76, 3.26, 10.61], [8.55, 3.31, 1.78], [8.19, 1.87, 10.11], [7.83, 0.36, 2.22], [8.64, 8.04, 3.37], [7.61, 4.29, 7.54], [0.68, 1.01, 5.64], [8.69, 1.67, 4.39], [6.02, 2.39, 2.75], [4.12, 8.51, 10.34], [0.02, 4.7, 0.73], [8.44, 6.95, 5.64], [4.73, 3.43, 8.15], [1.16, 9.27, 9.0], [10.42, 3.95, 5.46], [4.08, 9.35, 7.97], [9.2, 8.47, 7.77], [3.32, 0.91, 9.54], [5.08, 4.44, 5.25], [8.68, 7.21, 0.74], [4.49, 5.98, 8.01], [6.88, 5.46, 2.26], [3.15, 2.16, 4.27], [1.98, 10.22, 0.57], [0.11, 2.35, 2.92], [6.67, 6.5, 9.61], [0.99, 7.8, 3.81], [1.67, 10.62, 3.54], [0.81, 8.83, 6.37], [1.29, 7.39, 1.13], [9.23, 0.65, 8.02], [3.12, 2.56, 1.5], [5.89, 1.77, 5.49], [10.29, 9.93, 2.18], [8.98, 9.65, 10.44], [2.43, 3.95, 9.91], [10.02, 6.47, 9.17]], "Sn": [[10.09, 7.95, 4.98], [4.99, 10.58, 6.57], [8.44, 7.66, 9.5], [7.09, 2.05, 1.06], [8.42, 9.1, 1.69], [4.86, 6.29, 5.93], [1.44, 5.09, 5.45], [5.01, 1.84, 9.32], [10.4, 0.52, 3.88], [5.21, 7.82, 8.76], [6.86, 0.76, 4.03], [0.55, 7.62, 8.01], [9.33, 3.56, 3.83], [1.59, 9.11, 2.2], [7.65, 6.37, 3.88], [7.73, 0.12, 9.22]], "Zn": [[5.04, 9.72, 1.13], [6.23, 4.69, 8.83], [7.65, 8.59, 6.45], [4.89, 8.79, 3.73], [2.36, 8.38, 5.24], [1.95, 3.05, 3.03], [9.85, 2.27, 8.82], [10.26, 2.76, 0.98], [0.69, 6.01, 2.32], [2.1, 2.0, 10.58], [10.41, 10.48, 6.82], [3.99, 2.91, 6.0], [5.92, 4.16, 3.47], [9.43, 4.76, 7.05], [3.94, 4.08, 0.64], [0.16, 10.33, 10.45], [3.17, 7.15, 0.87], [6.78, 3.33, 6.18], [6.13, 6.69, 0.97], [8.86, 5.34, 1.28], [4.16, 1.46, 2.74]]}}, "density": {"method": "The volume that VASP's r²SCAN+rVV10 gave after the learned potential's quench.", "known_error": "It was 4% from the measured density (root mean square) in 45 oxide glasses and dense films.", "g_per_cm3": 6.09}, "thermal_conductivity": {"method": "Calculated by the harmonic theory of Allen and Feldman, in r²SCAN+rVV10 without spin, by our plane-wave PAW DFT code. That relaxed the cell's atoms again at its volume, to 0.003 eV/Å, and found its force constants by perturbation theory, at 500 eV and Γ. They were interpolated to 4×4×4 wavevectors, with the long-ranged forces of the Born charges. A mode's diffusivity sums its couplings to the others by the heat flux, and we gave that sum's delta function a Gaussian's standard deviation of 1 meV, which is four spacings of the lower half of the modes. The modes have Bose–Einstein statistics, and the structure is frozen at every temperature. Anharmonicity, the long free paths of sound waves, any electrons' heat and a film's interfaces are left out.", "known_error": "It usually reads low, and it failed its check on films. For about 55 bulk oxide glasses at room temperature, it gave a median 0.8 of the measured value, and 0.65 to 1.1 for eight in ten. About a quarter of those were measured as diffusivities, which we multiplied by our own heat capacities. For 19 oxide and nitride films the median was 0.8 too, but that range was 0.5 to 1.6, and it predicted the changes between one laboratory's films no better than assuming none. In–Zn and In–Ga–Zn oxides read 0.45 to 0.75, and no oxide of Hf or Zr could be checked. Other temperatures are nearly unchecked, and the cold values can be much lower still, as Si₃N₄'s was at 100 K.", "cautions": ["Some of these results are doubtful; see the notes after them."], "at_300_k_w_per_m_k": 0.832, "along_x_y_and_z_at_300_k_w_per_m_k": [0.849, 0.871, 0.776], "by_temperature_w_per_m_k": {"100 K": 0.46, "150 K": 0.607, "200 K": 0.71, "250 K": 0.782, "300 K": 0.832, "400 K": 0.894, "500 K": 0.928, "600 K": 0.947}, "notes_on_the_results": {"cautions": ["In this cell, the Bragg reflections are near or over our limit for a glass, so there may be some crystalline order."]}}, "dielectric_response": {"method": "Perturbation theory in r²SCAN+rVV10 by our DFT code, on a shifted 2×2×2 mesh, with the ions' part from the harmonic modes at Γ. One soft mode can dominate that part in a cell.", "known_error": "These weren't themselves checked against measurements. In 356 oxide cells both constants were a median 2% above those of a method in VASP, whose static constant erred by about 25% against measured oxides. That one was 1.6 to 1.8 times too high for five of nine films with much La or Zr, and only 0.4 to 0.6 of the four highest measured constants, those of Nb₂O₅, SrTa₂O₆, LaLuO₃ and a bismuth borate.", "electronic_dielectric_constant": 4.18, "static_dielectric_constant": 13.6, "mean_born_charges_e": {"Ga": 3.12, "O": -2.05, "Sn": 3.95, "Zn": 2.16}}, "run_times": ["r²SCAN+rVV10 relaxation, perturbation theory with a field and Allen–Feldman sums in our DFT code (100 atoms): 652 s on 16 vCPUs (AMD EPYC)."]}